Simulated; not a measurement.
{"formula": "WCrAl", "space_group": "Pnma", "property": "relaxed structure and formation energy", "method": {"name": "r²SCAN", "program": "dft", "known_error": "On magnetic metals in our tests, it missed measured formation enthalpies by 0.08 eV per atom and volumes by 2% on average. Its competing phases and elements may have used any of our builds. Put on one zero, their energies agreed within 0.13 meV per atom in nine of ten, but about one magnetic run in fifty ended in another state."}, "notes": ["A learned potential took the relaxation's first steps, and DFT finished it. No distortion of lower symmetry was looked for, except any that an order of spins or orbitals brings, so the crystal may be unstable against one.", "The values with spin–orbit coupling rest on a further run, with no atom moved and the spins started along c. All the others leave it out.", "The hull is built from a list of measured and predicted phases of these elements, in the same method. Most of those were relaxed by a learned potential and then loosely by DFT, which in a few left the potential's cell as it was.", "In our tests the cohesive energies of 22 transition metals missed by 0.4 eV per atom on average, and a compound carries its elements' errors in proportion.", "The formation energy is relative to bcc W, antiferromagnetic bcc Cr and fcc Al.", "Our list of phases has no other structure of this formula, so none was compared.", "r²SCAN puts the magnetic metals Cr, Fe and Co too low in energy beside many of their compounds, so one that has been made can seem unstable, most of all where that element is among its competing phases. In our tests, the formation energies of CoSb, Co₂P, Zr₂Co, HfCo₂, FeGe, FeSi and Cr₃Si lay about 0.1 to 0.2 eV per atom above measured ones, but those of Pt's alloys with Cr or Fe (CrPt₃, FePt, FePt₃ and Fe₃Pt) lay about as far below.", "r²SCAN can give a metal moments that are too large, or that the real one lacks, and can choose the wrong order."], "caution": "Some of these results are doubtful; see the notes after them.", "structure": {"cell": {"a": 5.992, "b": 3.132, "c": 9.087}, "sites": [["W", "4c", 0.1195, 0.25, 0.0891], ["Cr", "4c", 0.1244, 0.25, 0.7468], ["Al", "4c", 0.1288, 0.25, 0.4105]], "relaxed_in": "r²SCAN", "before_relaxation": {"source": "a calculated one from the Alexandria database", "space_group": "Pnma", "cell": {"a": 5.978, "b": 3.135, "c": 9.052}, "sites": [["W", "4c", 0.1232, 0.25, 0.0928], ["Cr", "4c", 0.1276, 0.25, 0.7448], ["Al", "4c", 0.1297, 0.25, 0.4079]]}}, "values": {"formation_energy_eV_per_atom": -0.031, "energy_above_hull_meV_per_atom": 123, "cohesive_energy_eV_per_atom": 5.05, "band_gap_eV": 0.0, "states_at_fermi_level_per_eV_per_atom": 0.09, "unenhanced_sommerfeld_coefficient_mJ_per_K2_per_mol_of_atoms": 0.21, "density_g_per_cm3": 10.24, "volume_Å3_per_atom": 14.21, "magnetic_order": "antiferromagnetic", "kind_of_order_is_decided_in_this_method": true, "net_moment_μB_per_formula_unit": 0.0, "formation_energy_with_spin_orbit_eV_per_atom": -0.021, "band_gap_with_spin_orbit_eV": 0.0, "states_at_fermi_level_with_spin_orbit_per_eV_per_atom": 0.08, "dimensions_of_bonding": 3, "is_polar": false, "nearest_neighbours_Å": {"Cr–Al": 2.61, "W–Cr": 2.61}, "neighbours": {"W": "5 Cr (2 at 2.61, 2 at 2.62 and 1 at 3.11 Å), 4 W (2 at 2.67 and 2 at 3.13 Å) and 5 Al at 2.71 to 3.05 Å", "Cr": "5 Al (2 at 2.61, 2 at 2.62 and 1 at 3.06 Å), 5 W (2 at 2.61, 2 at 2.62 and 1 at 3.11 Å) and 2 Cr at 3.00 Å", "Al": "5 Cr (2 at 2.61, 2 at 2.62 and 1 at 3.06 Å), 5 W at 2.71 to 3.05 Å and 4 Al (2 at 2.74 and 2 at 3.13 Å)"}, "lowest_mixture_of_other_formulas": [{"formula": "CrAl", "space_group": "Pm-3m", "share_of_atoms": 0.667, "formation_energy_eV_per_atom": -0.232, "structure_is_by_analogy": true}, {"formula": "W", "share_of_atoms": 0.333}], "energy_above_that_mixture_meV_per_atom": 123}, "notes_on_the_results": {"notes": ["The states at the Fermi level are averaged over about 0.1 eV. Its bands overlap so little that this average may be what gives it most of them, so they and the Sommerfeld coefficient are only rough.", "It has no gap, as the valence and conduction bands overlap, by at least 0.20 eV.", "With spin–orbit coupling it has no gap, as the valence and conduction bands overlap by at least 0.21 eV. Without it there is none, as they overlap by at least 0.20 eV. The two overlaps come from different k-points, so a change in them needn't all be the coupling's."]}, "run_times": {"relaxation_and_ground_state": ["The learned potential PET-OMat, first guess at the structure, which DFT may not use (12 atoms): 9 s on 4 vCPUs (AMD EPYC).", "r²SCAN single point, 3 runs (12 atoms): from 16 s (270 k-points, light settings) to 44 s (216 k-points, spin-polarised, light settings) on 4 vCPUs (Intel Xeon), summing to 80 s.", "r²SCAN single point, 17 runs (spin-polarised): from 5 s (12 atoms, 336 k-points, light settings) to 59 s (12 atoms, 528 k-points) on 16 vCPUs, summing to 6.4 min.", "r²SCAN relaxation, 3 runs (spin-polarised): from 13 s (12 atoms, 216 k-points, 7 steps) to 83 s (24 atoms, 120 k-points, 6 steps) on 16 vCPUs (Intel Xeon), summing to 2.1 min.", "r²SCAN single point, 2 runs (spin-polarised, light settings): 38 s (12 atoms, 240 k-points) and 2.3 min (24 atoms, 150 k-points) on 16 vCPUs (Intel Xeon).", "r²SCAN single point (12 atoms, 216 k-points, spin-polarised, light settings): 98 s on 4 vCPUs (Intel Xeon).", "r²SCAN single point with band energies, 4 runs (12 atoms, 528 k-points, spin-polarised): from 34 s (bands at 20 k-points) to 84 s (bands at 728 k-points) on 16 vCPUs (Intel Xeon), summing to 3.4 min.", "r²SCAN single point with density of states (12 atoms, 162 k-points, 1,296-point k-mesh for the density of states, spin-polarised): 66 s on 16 vCPUs (Intel Xeon).", "r²SCAN+SOC single point with density of states (12 atoms, 162 k-points, 1,296-point k-mesh for the density of states): 86 s on 16 vCPUs (AMD EPYC).", "r²SCAN+SOC single point with band energies (12 atoms, 162 k-points, bands at 13 k-points): 57 s on 16 vCPUs (Intel Xeon).", "Together these used 5.1 vCPU-hours."]}}